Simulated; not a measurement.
{"formula": "Sc8CP3Te3", "space_group": "R-3m", "property": "Bader charges", "method": {"name": "r²SCAN, with Bader's analysis of the density", "program": "our DFT code", "known_error": "In our tests on over 100 crystals, our DFT code's and VASP's mean charges of an element differed by 0.01 e in the median, and by about 0.3 e at most, in perchlorates, where our DFT code's match a calculation with all the electrons."}, "notes": ["A Bader charge is not an oxidation state: in a salt it's usually smaller, and in an alloy it also counts how the atoms share the space.", "Our own script averages the atoms' charges, and gives any maximum of the density on a bond between two like atoms of a non-metal or metalloid to those atoms.", "Electrons between the atoms, as in an electride, count as an atom's unless the density has a maximum there.", "The values leave out spin–orbit coupling."], "values": {"mean_charges_e": {"Sc": 1.6, "C": -2.4, "P": -2.06, "Te": -1.41}, "mean_basin_volumes_Å3": {"Sc": 12.4, "C": 19.7, "P": 32.0, "Te": 40.4}}, "structure": {"cell": {"a": 7.62, "c": 20.055}, "sites": [["Sc", "6c", 0, 0, 0.267], ["Sc", "18h", 0.1483, 0.8517, 0.0622], ["C", "3a", 0, 0, 0], ["P", "9e", 0.5, 0, 0], ["Te", "9d", 0.5, 0, 0.5]], "relaxed_in": "r²SCAN", "starting_structure": "a calculated one from the Alexandria database"}, "ground_state": {"method": "r²SCAN", "program": "our DFT code", "energy_above_hull_meV_per_atom": 90, "magnetic_order": "none"}, "run_times": {"this_property": ["Our DFT code, r²SCAN single point with Bader charges (15 atoms, 320 k-points): 14 s on 16 vCPUs (Intel Xeon)."]}}